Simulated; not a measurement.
{"formula": "KBaHgAs", "space_group": "F-43m", "property": "spin–orbit splittings at the band edges", "method": {"name": "r²SCAN with spin–orbit coupling", "program": "dft", "known_error": "In our tests on 11 semiconductors with no atom heavier than tellurium, r²SCAN's split-off energies were typically 5% under the measured ones (in Carrier and Wei, arXiv:cond-mat/0403409), while its gaps are usually too narrow, and its spin splittings have had only one test against measurement (Sakano et al., arXiv:1205.3005)."}, "notes": ["The bands, and so the gap, were made self-consistent with spin–orbit coupling, with no atom moved.", "Coordinates of k are in the reciprocal axes of the conventional cell.", "The remaining notes are on the crystal's structure and ground state.", "Without spin–orbit coupling, a narrow gap in r²SCAN+rVV10 of a compound of Sb, Te, Hg or Tl can be too wide as well as too narrow."], "values": {"r²SCAN_gap_without_the_coupling_eV": 0.95, "r²SCAN_gap_with_the_coupling_eV": 0.87, "valence_top_at": "near k = (0.45, 0.45, 0.43)", "conduction_bottom_at": "near k = (0.44, 0.03, 0.01)", "valence_spin_splitting_meV": 6, "valence_spin_splitting_coefficient_α_eV_Å": 0.23, "conduction_spin_splitting_meV": 9}, "structure": {"cell": {"a": 7.945}, "sites": [["K", "4a", 0, 0, 0], ["Ba", "4b", 0.5, 0.5, 0.5], ["Hg", "4c", 0.25, 0.25, 0.25], ["As", "4d", 0.75, 0.75, 0.75]], "relaxed_in": "r²SCAN+rVV10", "starting_structure": "a calculated one from the Alexandria database"}, "ground_state": {"method": "r²SCAN+rVV10", "program": "dft", "energy_above_hull_meV_per_atom": 40, "magnetic_order": "none"}, "notes_on_the_results": {"notes": ["Without the coupling, neither edge is a threefold level that lies clear of the other bands, so no split-off energy is given.", "Spins at the valence edge: the band's two branches lie 6.1 meV apart. The edge lies 0.082 Å⁻¹ from L, where time reversal makes them meet, and 1.1 meV higher than the band there. Near L they part by 2αk, with a linear coefficient α of 0.23 eV Å across [1 1 1] and next to nothing along it. The edge was found in a direction in which α is under 0.05 eV Å. The spins circle round the point at right angles to k, in Rashba's pattern. Their component along any one axis makes up at most 50% of their squared length, with each direction of k weighted by its splitting squared. The points that are equivalent to it, or nearly, have other axes, and over them all the share is 33%. Rashba's pattern makes up 100% of the spins' squared length, with the same weights.", "Spins at the conduction edge: the band's two branches lie 8.9 meV apart. The edge is a valley away from the k-points at which time reversal makes them meet, so it has no linear coefficient. Of such points the band comes nearest to the edge at L, 161 meV higher, near which its branches part by 2αk, with α of 0.91 eV Å across [1 1 1] and next to nothing along it."]}, "run_times": {"this_property": ["r²SCAN single point, 2 runs (4 atoms): 8 s (4×4×4 k-mesh) and 8 s (7×7×7 k-mesh) on 4 vCPUs (Intel Xeon).", "r²SCAN single point with band energies, 6 runs (4 atoms, 4×4×4 k-mesh): from 8 s (bands at 32 k-points) to 14 s (bands at 39 k-points) on 4 vCPUs (Intel Xeon), summing to 60 s.", "r²SCAN+SOC single point with band energies (4 atoms, 4×4×4 k-mesh, with a search for the band edges over many further k-points): 17 s on 16 vCPUs (Intel Xeon).", "Together these used 9.6 vCPU-minutes."]}}